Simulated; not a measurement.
{"formula": "Pt5Au3", "space_group": "Pmmm", "property": "plasma frequency and Fermi velocity", "method": {"name": "r²SCAN", "program": "The DFT code and BoltzTraP2 26.3.1", "known_error": "In our tests on 28 metals, its plasma frequencies missed the measured ones by 13% in the median and were mostly too high, most of all in the magnets Fe and FeSn, at 1.7 and 2.6 times the measured."}, "notes": ["BoltzTraP2 interpolated the bands from 4800 irreducible k-points. The sums over the Fermi surface are at 300 K, without spin–orbit coupling. The plasma frequency is Drude's, unscreened. All electrons are taken to have one mean free path λ, which isn't calculated. Correlations that make electrons heavier are left out."], "structure": {"cell": {"a": 2.807, "b": 5.624, "c": 8.144}, "sites": [["Pt", "1a", 0, 0, 0], ["Pt", "4v", 0.5, 0.2465, 0.2451], ["Au", "1c", 0, 0, 0.5], ["Au", "1e", 0, 0.5, 0], ["Au", "1g", 0, 0.5, 0.5]], "relaxed_in": "r²SCAN", "starting_structure": "a calculated one from the Alexandria database"}, "values": {"plasma_frequency_eV": 5.78, "rms_fermi_velocity_1e5_m_per_s": 4.56, "resistivity_times_mean_free_path_1e-16_ohm_m2": 8.14, "lowest_plasma_frequency_eV": 5.05, "highest_plasma_frequency_eV": 6.51, "resistivity_times_mean_free_path_along_best_axis_1e-16_ohm_m2": 6.6, "resistivity_times_mean_free_path_along_worst_axis_1e-16_ohm_m2": 10.2}, "ground_state": {"method": "r²SCAN", "program": "dft", "energy_above_hull_meV_per_atom": 61, "magnetic_order": "none"}, "notes_on_the_results": {"notes": ["The plasma frequency is 6.51 eV along a, 5.69 along b and 5.05 along c, with a root mean square of 5.78. On their own k-mesh, these sums have 0.99 states per eV and atom at the Fermi level.", "The resistivity times λ is 6.60 × 10⁻¹⁶ Ω m² along a, 8.44 along b and 10.2 along c, with a harmonic mean of 8.14."]}, "run_times": {"this_property": ["r²SCAN single point with band energies (8 atoms, 336 k-points, bands at 120 k-points): 40 s on 4 vCPUs (Intel Xeon).", "r²SCAN single point with band energies, 13 runs (8 atoms, 336 k-points): from 8 s to 32 s (both of those: bands at 320 k-points) on 16 vCPUs, summing to 5.3 min.", "BoltzTraP2, band interpolation and Boltzmann transport, 4 runs (8 atoms): from 13 s (14 bands, 280 irreducible k-points) to 29 s (14 bands, 1,836 irreducible k-points) on 4 vCPUs (Intel Xeon), summing to 74 s.", "BoltzTraP2, band interpolation and Boltzmann transport (8 atoms, 14 bands, 4,800 irreducible k-points): 91 s on 32 vCPUs (Intel Xeon).", "Together these used 2.4 vCPU-hours."]}}